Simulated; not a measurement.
{"formula": "Pa2Se4Br", "space_group": "Ima2", "property": "orbital make-up of the electronic states", "method": {"name": "r²SCAN+rVV10, with Löwdin's projections of the states", "program": "our DFT code", "known_error": "In our tests on 61 crystals, our DFT code and VASP agreed within 0.05 eV on a centre and 1 point on a share nine times in ten, but another choice of orbitals often changes a share by 10 to 60% of itself, and typically moves a centre by 0.1 eV, or by 0.3 for an early metal's d and 0.7 for a metal's p."}, "notes": ["Our DFT code projects the states on free atoms' orbitals, made orthogonal by Löwdin's method, and our own script averages over energy, so counts and shares are approximate.", "A shell's centre is the mean energy of the middle 80% of its filled states, over all its element's atoms, and its marks are the means around their 10% and 90% points. Its count includes its share of the bonds, so a formally empty shell has one too.", "Energies are from the Fermi level, and states are counted down to −12 eV, or −17 for Pa 6d, Se 4p and Br 4p. A shell may have gaps between its marks, so its centre is a mean and needn't be a level. Weight in a distant band can pull a mark far out, and the centre too.", "In reality the 5f states of Pa are much changed by spin–orbit coupling and by correlation, which are left out, so their figures are only a rough guide.", "Densities of states are of both spins, and are converged to about 5%, except beside narrow peaks and in dips. Those at the Fermi level are averaged over about 0.1 eV, so beside a steep edge they take in its tail.", "The rest of the states lies in shells that aren't named, such as most elements' outer s, or in no orbital, as between the atoms. Most metals' empty p shells aren't projected on, so their neighbours' counts and shares take in part of that weight.", "The d shell of Pa is wide enough to take in part of the neighbours' states, so its weight in the filled states and at the Fermi level can be too high.", "These states are calculated without spin–orbit coupling, which would split Br 4p and Se 4p.", "The remaining notes are on the crystal's structure and ground state.", "Few compounds of Pa have been made, so a missing competing phase is likelier than usual.", "A partly filled 5f shell has several states in r²SCAN, and a calculation can end in one that is up to 0.1 eV per atom above the lowest, with another gap and another ranking of the magnetic orders.", "r²SCAN puts the filled 5f levels of protactinium too high and the empty ones too low, which can close a gap, and then makes its magnetic order unreliable.", "r²SCAN+rVV10 can give a metal moments that are too large, or that the real one lacks, and can choose the wrong order."], "caution": "The crystal's structure or ground state is in some doubt; see the notes after the results.", "values": {"filled_shells": {"Pa 6d": {"electrons_per_atom": 2.6, "centre_eV": null, "lower_mark_eV": null, "upper_mark_eV": -2.2}, "Pa 5f": {"electrons_per_atom": 1.7, "centre_eV": -1.94, "lower_mark_eV": -3.8, "upper_mark_eV": -0.3}, "Se 4p": {"electrons_per_atom": 4.2, "centre_eV": -3.16, "lower_mark_eV": -5.0, "upper_mark_eV": -1.8}, "Br 4p": {"electrons_per_atom": 5.1, "centre_eV": -3.98, "lower_mark_eV": -5.3, "upper_mark_eV": -2.1}}, "states_at_the_fermi_level_per_eV_per_atom": 0.25, "mean_states_per_eV_per_atom_in_ranges_from_the_fermi_level": {"−1.5 to 0 eV": 0.16, "−0.3 to 0 eV": 0.19, "0 to 0.3 eV": 1.22, "0 to 1.5 eV": 2.44}, "shares_at_the_fermi_level_percent": {"Pa 5f": 87, "Pa 6d": 7, "Se 4p": 3, "Br 4p": 1, "the rest": 1}, "states_at_the_fermi_level_per_eV_per_atom_of_its_element": {"Pa 6d": 0.062, "Pa 5f": 0.76, "Se 4p": 0.015, "Br 4p": 0.016}}, "structure": {"cell": {"a": 7.878, "b": 14.106, "c": 7.167}, "sites": [["Pa", "4a", 0, 0, 0], ["Pa", "4b", 0.25, 0.1964, 0.4119], ["Se", "4b", 0.25, 0.0024, 0.292], ["Se", "4b", 0.25, 0.1095, 0.7708], ["Se", "8c", 0.0084, 0.2009, 0.1311], ["Br", "4b", 0.25, 0.6131, 0.2915]], "relaxed_in": "r²SCAN+rVV10", "starting_structure": "a calculated one from the Alexandria database"}, "ground_state": {"method": "r²SCAN+rVV10", "program": "our DFT code", "energy_above_hull_meV_per_atom": 35, "magnetic_order": "ferromagnetic", "kind_of_order_is_decided_in_this_method": false}, "notes_on_the_results": {"notes": ["Part of Pa 6d lies far down, among the s bands, which pull its lower mark down to −13.2 eV, and can pull its centre too, which comes out at −5.04 eV, so neither is given as a value.", "Within 1.5 eV of the Fermi level the density of states, per eV and atom and averaged over about 0.1 eV, is highest (3.54) at +0.50 eV. Unaveraged, it is under 0.002, as in a gap or a very light band, from about −0.99 to −0.59 eV.", "The remaining notes are on the crystal's structure and ground state.", "The ground state's moments on protactinium are the spins alone, without the orbital moments that spin–orbit coupling brings. The real moments on protactinium, and their order, may be quite different, or they may vanish.", "The magnetic order is undecided, since the lowest states are too close to rank with confidence.", "Spin–orbit coupling takes the ground state's density of states at the Fermi level from 0.25 to 0.48 per eV per atom."]}, "run_times": {"this_property": ["Our DFT code, r²SCAN+rVV10 single point with density of states (14 atoms, 6×6×6 k-mesh, 11×11×11 k-mesh for the density of states, spin-polarised): 9.8 min on 16 vCPUs (Intel Xeon)."]}}